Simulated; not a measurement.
{"formula": "CuCd2InS4", "space_group": "I-42m", "property": "lattice thermal conductivity", "of": {"temperature_K": 600}, "method": {"name": "the phonons' Boltzmann equation with three-phonon, four-phonon and isotope scattering, and wave-like tunnelling between branches, on forces from r²SCAN", "program": "The DFT code, phono3py 4.13 and FourPhonon 1.3, with our own scripts for the force constants", "known_error": "In our tests near 300 K, some in PBEsol, crystals that were too anharmonic for this method or had imaginary modes came out at 0.3 to 4 times the measured value."}, "notes": ["The crystal is taken as perfectly ordered, and any mixing of its elements on one kind of site, as in a solid solution, would usually lower the conductivity, and greatly if their masses differ widely.", "Wavevectors q are in the reciprocal axes of the conventional cell.", "The remaining notes are on the crystal's structure and ground state.", "r²SCAN puts Cu's and Ag's filled d levels too high, so such a compound's gap is typically 0.6 to 1.1 eV too narrow, and can close."], "caution": "Some of these results are doubtful; see the notes after them.", "values": {"conductivity_W_per_m_K": null}, "structure": {"cell": {"a": 5.68, "c": 11.516}, "sites": [["Cu", "2a", 0, 0, 0], ["Cd", "4d", 0, 0.5, 0.25], ["In", "2b", 0, 0, 0.5], ["S", "8i", 0.2372, 0.2372, 0.1152]], "relaxed_in": "r²SCAN", "starting_structure": "a calculated one, made by putting other elements into a structure from the Materials Project or the Crystallography Open Database and relaxing it with the learned potential PET-OMat"}, "ground_state": {"method": "r²SCAN", "program": "dft", "energy_above_hull_meV_per_atom": 11, "magnetic_order": "none"}, "notes_on_the_results": {"notes": ["The conductivity isn't settled, since in displacements as large as thermal motion's at 600 K the cubic forces are 31.9% of the harmonic ones, and we trust force constants of the lattice at rest only up to 30%. Its phonons' widths are on average 4.9% of their frequencies. The fitted force constants give no imaginary phonon.", "The solution itself came to 3.18 W/(m K), as a mean over directions. That and the figures below may be far off, and count as no values. In our tests, crystals that were too anharmonic mostly came out at 0.4 to 0.9 times their measured conductivities, but CuI at 4 times. The force constants were fitted to the forces in 140 randomly displaced supercells, with Born charges found by perturbation theory with r²SCAN.", "By direction, the solution came to 3.18 W/(m K) in the plane of a and b, and 3.17 along c.", "The heat capacity is 1.75 MJ/(m³ K). In displacements as large as classical thermal motion's, the cubic forces are 32% of the harmonic ones. The strongest bonds set that figure, which says little of a loosely held atom. Over all the modes, most of which carry little heat, the phonons' widths are on average 4.9% of their frequencies, and would be 2.9% without four-phonon scattering. Four-phonon collisions make 37% of the scattering of those that carry the heat.", "Half of the heat is carried by phonons below 33 cm⁻¹, and nine tenths below 69, in a spectrum that reaches 321 and whose widest gap runs from 150 to 231. Half is carried by free paths of over 68 nm, in modes that hold 0.60% of the heat capacity. Half is carried by phonons that are faster than 2.2 km/s, and half by those that live longer than 29 ps. These medians follow whichever modes still carry the heat, so more scattering can raise them.", "By frequency, 17% of the heat is carried below 20 cm⁻¹, and from there, in steps of 10 cm⁻¹, the shares are 26, 24, 16, 5, 2, 3 and 2%, with 5% above 90. By branch, counted from the lowest at each wavevector, the first 6 carry 33, 33, 22, 1, 1 and 1%, and the other 18 together 10%.", "These are the 8 modes with the largest shares of the heat on this mesh of 1,210 wavevectors, each with its number of equivalent wavevectors, its frequency, speed and lifetime, and their joint share: branch 3 at q = (1/11, 0, 0), ×4, 22 cm⁻¹, 4.1 km/s, 65 ps, 4.7%; branch 3 at q = (1/11, 0, 1/5), ×8, 35 cm⁻¹, 4.3 km/s, 30 ps, 4.4%; branch 2 at q = (1/11, 0, 0), ×4, 13 cm⁻¹, 2.4 km/s, 170 ps, 4.2%; branch 1 at q = (1/11, 0, 0), ×4, 12 cm⁻¹, 2.2 km/s, 150 ps, 3.2%; branch 2 at q = (1/11, 0, 1/5), ×8, 21 cm⁻¹, 2.5 km/s, 61 ps, 3.0%; branch 3 at q = (0, 0, 1/5), ×2, 25 cm⁻¹, 4.2 km/s, 68 ps, 2.9%; branch 3 at q = (1/11, 1/11, 0), ×4, 33 cm⁻¹, 4.2 km/s, 38 ps, 2.6%; branch 3 at q = (1/11, 1/11, 1/5), ×8, 46 cm⁻¹, 4.4 km/s, 16 ps, 2.1%. The modes nearest Γ also stand for the longer waves that the mesh misses, so their shares, and those of the lowest frequencies, depend on the mesh. The four-phonon rates are sampled at random, so the lifetime and share of a mode that is scattered mostly that way can be far off.", "It would be 61% higher without four-phonon scattering, the same with one isotope of each element, and the same by relaxation times, which treat every collision as resisting the flow. Tunnelling between modes gives 6% of it, or 0.18 W/(m K), which is left out of the shares of the heat above. Our own correction for the longest sound waves, which phono3py's mesh samples poorly, gives 14% of the conductivity. In grains of 100 nm, whose walls scatter every phonon, it is 1.89 W/(m K), or 59% as much. Of the heat in those grains, tunnelling aside, half is carried below 40 cm⁻¹ and nine tenths below 87, and the lowest three branches carry 78%. With the bulk crystal's tunnelling, the conductivity within such a grain is 1.92 W/(m K) along a, 1.92 along b and 1.85 along c. Tunnelling isn't calculated again for the mean values without four-phonon scattering, with one isotope of each element and in grains, but is held at 0.18 W/(m K).", "By the fitted force constants, the lowest optical mode at Γ is 61 cm⁻¹, moving the atoms mostly perpendicular to c, with 43% of its kinetic energy on Cd, 29% on Cu, 15% on In and 13% on S; and the lowest mode of the waves that double the cell, at q = (1/2, 1/2, 0), is 42 cm⁻¹, with 53% of its kinetic energy on Cd, 28% on In and 18% on S.", "At 600 K its phonons are strongly damped. Heat then also shifts their frequencies, which is left out, and can change the value by a third or more.", "A separate calculation of its harmonic spectrum, by frozen waves, found no imaginary mode at its own wavevectors."]}, "run_times": {"this_property": ["Drawing of randomly displaced supercells: 2 s on 4 vCPUs (AMD EPYC).", "r²SCAN single point, 80 runs: from 7 s (32 atoms, 12 k-points) to 22 s (40 atoms, 12 k-points) on 16 vCPUs, summing to 15 min.", "r²SCAN single point, 64 runs: from 11 s (24 atoms, 9 k-points) to 50 s (32 atoms, 9 k-points) on 4 vCPUs (AMD EPYC), summing to 21 min.", "r²SCAN DFPT permittivity and Born charges with their ground state (8 atoms, 200 k-points, further k-points of its own for the field's response): 27 s on 16 vCPUs (AMD EPYC).", "phono3py and FourPhonon, phonon Boltzmann transport with three-phonon scattering and randomly sampled four-phonon processes, after a fit of force constants to given forces (8 atoms, 1,210 three-phonon q-points): 1.9 min on 16 vCPUs (AMD EPYC).", "Together these used 6.1 vCPU-hours."]}}